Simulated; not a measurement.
{"formula": "Sr2Au3Ga4Sn", "space_group": "P-4m2", "property": "Mössbauer parameters", "of": {"nucleus": "197Au"}, "method": {"name": "r²SCAN", "program": "dft", "known_error": "Those of linear gold(I) were 11 to 38% too small, and those of square-planar gold(III) up to 1.9 mm/s off, most of all where the measured one is near zero."}, "notes": ["Spin–orbit coupling is left out, which can move the gradients at and beside Au and Sn. In our tests it moved some heavy elements' by next to nothing, and Bi's in Bi₂Se₃ by over half.", "The line was fitted to shifts from −1.47 to +2.45 mm/s, so one outside that range may be further off."], "caution": "Some of these results are doubtful; see the notes after them.", "structure": {"cell": {"a": 4.46, "c": 11.07}, "sites": [["Sr", "2g", 0, 0.5, 0.258], ["Au", "1a", 0, 0, 0], ["Au", "2g", 0, 0.5, 0.624], ["Ga", "1c", 0.5, 0.5, 0.5], ["Ga", "1d", 0, 0, 0.5], ["Ga", "2g", 0, 0.5, 0.8536], ["Sn", "1b", 0.5, 0.5, 0]], "relaxed_in": "r²SCAN", "starting_structure": "a calculated one from the Alexandria database"}, "values": {"sites": {"Au1": {"isomer_shift_mm_per_s": null, "quadrupole_splitting_mm_per_s": -1.05, "Vzz_1e21_V_per_m2": -9.92, "asymmetry": 0, "Vzz_axis": "along c"}, "Au2": {"isomer_shift_mm_per_s": null, "quadrupole_splitting_mm_per_s": -0.4, "Vzz_1e21_V_per_m2": -3.57, "asymmetry": 0.55, "Vzz_axis": "along c (towards a neighbouring Ga)"}}}, "ground_state": {"method": "r²SCAN", "program": "dft", "energy_above_hull_meV_per_atom": 9, "magnetic_order": "none"}, "notes_on_the_results": {"notes": ["The parameters are for atoms at rest. Velocities are for the γ ray of 77.3 keV. The splitting has the sign of eQVzz, for the ground level's tabulated quadrupole moment Q of +547 mb (Stone, IAEA, INDC(NDS)-0833, 2021). A site's number counts its element's sites in the structure's order.", "At Au1 the isomer shift comes out as +2.93 mm/s.", "At Au2 the isomer shift comes out as +4.53 mm/s.", "At Au2, a coarser mesh of k-points changes the quadrupole splitting by 0.04 mm/s.", "By Löwdin's projections in the DFT code, Au1's d orbitals hold 9.63 electrons, and dxy + dx²−y² − (dxz + dyz)/2 − dz² is +0.01, with z along the axis of Vzz; Au2's d orbitals hold 9.55 electrons, and dxy + dx²−y² − (dxz + dyz)/2 − dz² is −0.01, with z along the axis of Vzz. These counts move charge from anions to cations, so they compare only between sites with like neighbours, and to about 0.03 electron. A positive imbalance makes Vzz more positive, but uneven p orbitals, which aren't counted, often outweigh it.", "The isomer shift is against a source in Pt, from the density at the nucleus by a straight line that is fitted to the measured shifts of 12 sites. It misses those by nearly a fifth of their range, so the shift isn't given as a value."]}, "run_times": {"this_property": ["r²SCAN single point with electric field gradients (10 atoms, 1,690 k-points): 50 s on 4 vCPUs (Intel Xeon).", "r²SCAN single point with electric field gradients on a coarser k-mesh as a check (10 atoms, 784 k-points): 82 s on 4 vCPUs (Intel Xeon).", "r²SCAN single point (10 atoms, 384 k-points): 44 s on 4 vCPUs (AMD EPYC).", "Together these used 12 vCPU-minutes."]}}